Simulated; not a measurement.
{"formula": "Ag5Se2F", "space_group": "Cm", "property": "Bader charges", "method": {"name": "r²SCAN, with Bader's analysis of the density", "program": "our DFT code", "known_error": "In our tests on over 100 crystals, our DFT code's and VASP's mean charges of an element differed by 0.01 e in the median, and by about 0.3 e at most, in perchlorates, where our DFT code's match a calculation with all the electrons."}, "notes": ["Sites are numbered by element in the order of the structure's list, and are given only where an element's atoms differ by 0.05 e or more.", "A Bader charge is not an oxidation state: in a salt it's usually smaller, and in an alloy it also counts how the atoms share the space.", "Our own script averages the atoms' charges, and gives any maximum of the density on a bond between two like atoms of a non-metal or metalloid to those atoms.", "Electrons between the atoms, as in an electride, count as an atom's unless the density has a maximum there.", "The remaining notes are on the crystal's structure and ground state.", "r²SCAN puts Cu's and Ag's filled d levels too high, so such a compound's gap is typically 0.6 to 1.1 eV too narrow, and can close."], "values": {"mean_charges_e": {"Ag": 0.35, "Se": -0.5, "F": -0.76}, "charges_of_unlike_sites_e": {"Ag1": 0.5, "Ag2": 0.27, "Ag3": 0.4, "Ag4": 0.3}, "mean_basin_volumes_Å3": {"Ag": 18.1, "Se": 23.4, "F": 13.4}}, "structure": {"cell": {"a": 8.985, "b": 8.974, "c": 3.971, "beta": 109.67}, "sites": [["Ag", "2a", 0, 0, 0], ["Ag", "2a", 0.3171, 0, 0.508], ["Ag", "2a", 0.6579, 0, 0.7696], ["Ag", "4b", 0.4721, 0.1903, 0.1534], ["Se", "4b", 0.1677, 0.2108, 0.7852], ["F", "2a", 0.8425, 0, 0.3631]], "relaxed_in": "r²SCAN", "starting_structure": "a calculated one from the Alexandria database"}, "ground_state": {"method": "r²SCAN", "program": "our DFT code", "energy_above_hull_meV_per_atom": 56, "magnetic_order": "none"}, "run_times": {"this_property": ["Our DFT code, r²SCAN single point with Bader charges (8 atoms, 648 k-points): 21 s on 16 vCPUs (AMD EPYC)."]}}